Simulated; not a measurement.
{"formula": "CaAl2O(BO3)2", "space_group": "R-3c", "property": "large polarons", "method": {"name": "r²SCAN, by Fröhlich's model and Feynman's solution of it, from the band masses, the Born charges and the vibrations at Γ", "program": "dft", "known_error": "In our tests on six simple semiconductors and halides, the electrons' coupling lay within 20% of the value that follows from measurements in five (listed by Devreese, arXiv:cond-mat/0004497) and was half of it in CuCl (whose measured phonon we took from memory), and holes, edges of d or f bands and compounds of Pb, Bi or Po weren't tested."}, "notes": ["Masses are in electron masses, at the polar phonons' energy from each band edge, and α is the Fröhlich coupling. The model leaves out short-range forces, which can trap a carrier whatever its α.", "The remaining notes are on the crystal's structure and ground state.", "The gap in r²SCAN is typically 20 to 30% too narrow, by our tests."], "values": {"electron_frohlich_coupling": 2.78, "electron_polaron_binding_meV": 187, "electron_polaron_mass_m_e": 0.98, "hole_frohlich_coupling": 10.2, "hole_polaron_binding_meV": null, "hole_polaron_mass_m_e": null, "mean_longitudinal_polar_phonon_meV": 65}, "structure": {"cell": {"a": 4.821, "c": 46.675}, "sites": [["Ca", "6b", 0, 0, 0], ["Al", "12c", 0, 0, 0.2141], ["B", "12c", 0, 0, 0.1343], ["O", "6a", 0, 0, 0.25], ["O", "36f", 0.0316, 0.4032, 0.0314]], "relaxed_in": "r²SCAN", "starting_structure": "a calculated one from the Materials Project"}, "ground_state": {"method": "r²SCAN", "program": "dft", "energy_above_hull_meV_per_atom": 20, "magnetic_order": "none"}, "notes_on_the_results": {"notes": ["ε∞ is 2.40 and ε₀ is 5.55, and 1/ε∞ − 1/ε₀, as a mean over directions, is 0.234. The longitudinal polar modes that screen most lie between 27 and 173 meV. One mean stands for them only roughly.", "Electrons, at Γ: the conductivity mass is 0.55, and α uses ⟨√m⟩² = 0.55. Summed over the polar modes, α is 2.78, and with a mean phonon of 65 meV the length √(ħ/2mω) is 10.3 Å. The polaron is bound by 187 meV, and its mass is 0.98.", "Holes, at Γ: the conductivity mass is 11, and α uses ⟨√m⟩² = 7.3, over 2 bands. Summed over the polar modes, α is 10.22, and with a mean phonon of 65 meV the length √(ħ/2mω) is 2.8 Å. The polaron is bound by 903 meV, and its mass is 1600. With the band's anisotropy, the coupling adds to the polaron's mass, to first order, as α = 11.81 would in a round band. The bands' mixing, which is left out, would make the polaron heavier. By direction and band, the masses run from about 3.0 to 25 or more, so one mass stands for them only roughly. The polaron's binding and mass count as no value, since so strongly coupled a carrier may well trap itself and hop, which a large polaron's model doesn't describe. Many carriers would lie further from the edge than the band was followed, so the conductivity mass and the polaron's mass are rough.", "Each band within 0.12 eV of an edge is calculated out to 0.4 Å⁻¹ from it, and interpolated smoothly between the calculated directions. The conductivity mass is from the carriers' mean squared speed in those bands, by Boltzmann's weights. Their kT is set to two fifths of the phonons' energy, so that a parabolic band's current would be carried at that energy.", "For the coupling and the range of masses, a band is taken as a parabola in each direction, which understates α and the polaron's mass where it flattens further out. Where it doesn't reach the phonons' energy, the parabola is fitted where it comes nearest to that, and is rough. In the coupling, a split-off band counts by its Boltzmann factor at 300 K, or is left out if it's over 0.04 eV away and flat in some direction. A polaron's mass is the conductivity mass times the factor that Feynman's whole solution gives for the ellipsoid that best fits its band."]}, "run_times": {"this_property": ["r²SCAN DFPT Γ-point phonons, permittivity and Born charges with their ground state (24 atoms, 49 k-points, 49-point k-mesh for the density and further k-points of its own for the field's response): 34 s on 16 vCPUs (AMD EPYC).", "r²SCAN single point with band energies (24 atoms, 49 k-points, bands at 56 k-points): 8 s on 16 vCPUs (AMD EPYC).", "r²SCAN single point with band energies, 7 runs (24 atoms, 49 k-points): from 9 s to 31 s (both of those: bands at 12 k-points) on 4 vCPUs (Intel Xeon), summing to 2.6 min.", "Together these used 22 vCPU-minutes."]}}